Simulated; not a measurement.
{"formula": "KNiRuCl6", "space_group": "P312", "property": "magnetic ground state among collinear orders", "method": {"name": "r²SCAN+U+rVV10 (U = 2.4 eV on Ni)", "program": "dft", "known_error": "On oxides and halides with a U in our tests, it told rightly whether a magnet has a net moment or is an antiferromagnet in 158 of 184, missed measured ordered moments by 0.3 μB on average, and gave an order to 10 of 11 that really have none. Its competing phases and elements may have used any of our builds. Put on one zero, their energies agreed within 0.13 meV per atom in nine of ten, but about one magnetic run in fifty ended in another state."}, "notes": ["The moments are spins alone, and a site's is that within a sphere whose radius is about 0.4 of its atom's shortest bond. That holds only a third to three quarters of a 4d or 5d ion's spin."], "caution": "Some of these results are doubtful; see the notes after them.", "values": {"magnetic_order": "antiferromagnetic", "kind_of_order_is_decided_in_this_method": true, "net_moment_μB_per_formula_unit": 0.0, "site_moments_μB": {"Ni": [1.67, -1.67], "Ru": [0.71, -0.71], "Cl": [0.08, -0.08, 0.03, -0.03]}, "list_of_orders_from_another_structure_or_filling": [{"order": "the ground state's order (spins opposed in 1/3 of the Ni–Ru pairs at 3.55 Å and all of the Ni–Ni pairs at 6.91 Å)", "energy_meV_per_magnetic_atom": -66}, {"order": "spins opposed in 1/3 of the Ni–Ru pairs at 3.55 Å and none of the Ni–Ni pairs at 6.91 Å", "energy_meV_per_magnetic_atom": -66}, {"order": "spins opposed in 2/3 of the Ni–Ru pairs at 3.55 Å and all of the Ni–Ni pairs at 6.91 Å", "energy_meV_per_magnetic_atom": -65}, {"order": "Ni opposed to Ru (spins opposed in all of the Ni–Ru pairs at 3.55 Å and none of the Ni–Ni pairs at 6.91 Å)", "energy_meV_per_magnetic_atom": -6.2}, {"order": "parallel spins", "energy_meV_per_magnetic_atom": 0}]}, "structure": {"cell": {"a": 6.164, "c": 6.889}, "sites": [["K", "1a", 0, 0, 0], ["Ni", "1d", "1/3", "2/3", 0.5], ["Ru", "1f", "2/3", "1/3", 0.5], ["Cl", "6l", 0.3673, 0.0048, 0.3038]], "relaxed_in": "r²SCAN+U+rVV10 (U = 2.4 eV on Ni)", "starting_structure": "a calculated one from the Alexandria database"}, "ground_state": {"method": "r²SCAN+U+rVV10", "program": "dft", "energy_above_hull_meV_per_atom": 35}, "notes_on_the_results": {"notes": ["By their coarse meshes of k-points, the list's energies can be several meV off.", "Spins are opposed in 1/3 of the Ni–Ru pairs at 3.56 Å. The spins form (101) layers 1.4 to 2.8 Å apart, two up and two down.", "This is the lowest state found from 14 collinear starts. The list's distances and energies, per Ni or Ru atom, are from rougher runs with fewer k-points, on the structure to which parallel spins first relaxed. With the two compared states relaxed and with the full k-points, this state lies 5.0 meV per Ni or Ru atom below parallel spins. The list leaves out further states, from −65 up. In the list, the states at −6.2 and 0 are metals.", "Parallel spins gain 66 meV per Ni or Ru atom on leaving the crystal's symmetry, under which the electrons share a degenerate level's orbitals equally. That comes from filling some of those orbitals rather than others, together with the distortion, and mostly from the filling if the atoms hardly move. The comparison of the orders allows for it.", "In its magnetic order, a distortion strains the crystal by up to 0.6% and shifts atoms by up to 0.03 Å, which is averaged out in the structure that is given. Before that averaging, Ru has 6 Cl (2 at 2.33 and 4 at 2.38 Å).", "The list is from before parallel spins gained 66 meV per Ni or Ru atom, so its differences hold much of that gain, and aren't couplings of the spins.", "The crystal has moments on Ru, which has no U, and in our tests on such compounds the gap in r²SCAN+U+rVV10 was typically a third of HSE06's.", "The ground state leaves out spin–orbit coupling, which is strong on Ru, and can change or remove the moments, and with them the order and any gap."]}}